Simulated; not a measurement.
{"formula": "C2H7O8P2Yb", "space_group": "P-1", "property": "Bader charges", "method": {"name": "r²SCAN+rVV10, with Bader's analysis of the density", "program": "our DFT code", "known_error": "In our tests on over 100 crystals, our DFT code's and VASP's mean charges of an element differed by 0.01 e in the median, and by about 0.3 e at most, in perchlorates, where our DFT code's match a calculation with all the electrons."}, "notes": ["Sites are numbered by element in the order of the structure's list, and are given only where an element's atoms differ by 0.05 e or more.", "A Bader charge is not an oxidation state: in a salt it's usually smaller, and in an alloy it also counts how the atoms share the space.", "Our own script averages the atoms' charges, and gives any maximum of the density on a bond between two like atoms of a non-metal or metalloid to those atoms.", "The values leave out spin–orbit coupling.", "The remaining notes are on the crystal's structure and ground state.", "r²SCAN binds trivalent Yb too weakly, by about 0.6 eV for each Yb atom beyond its usual error, and divalent YbCl₂ by 0.4, in our tests against measurement. It also puts Yb's filled 4f levels too high, which narrows the gap of a compound of divalent Yb or closes it.", "Beside the open 4f shell of trivalent Ce, Eu or Yb, the gap in r²SCAN+rVV10 usually opens at the 4f levels, and was 4 to 8 times too narrow in our tests on five oxides.", "r²SCAN+rVV10 can choose the wrong magnetic order, or give one to a crystal that really has none."], "caution": "The crystal's structure or ground state is in some doubt; see the notes after the results.", "structure": {"cell": {"a": 5.451, "b": 6.914, "c": 11.367, "alpha": 72.32, "beta": 82.56, "gamma": 77.57}, "sites": [["Yb", "2i", 0.134, 0.2493, 0.0954], ["H", "2i", -0.0541, 0.7541, 0.5501], ["H", "2i", 0.0883, 0.6842, 0.3657], ["H", "2i", 0.1699, 0.0267, 0.5341], ["H", "2i", 0.4552, 0.8402, 0.3092], ["H", "2i", 0.2801, 0.2914, 0.7615], ["H", "2i", 0.4229, 0.2115, 0.4774], ["H", "2i", 0.3771, 0.4019, 0.6052], ["C", "2i", 0.3831, 0.5764, 0.2652], ["C", "2i", 0.5566, 0.6882, 0.3043], ["P", "2i", 0.2887, 0.7207, 0.108], ["P", "2i", 0.4634, 0.6917, 0.7177], ["O", "2i", 0.1618, 0.5541, 0.3472], ["O", "2i", 0.1377, 0.9271, 0.1202], ["O", "2i", 0.1213, 0.1724, 0.5297], ["O", "2i", 0.1175, 0.6027, 0.0674], ["O", "2i", 0.209, 0.7104, 0.7851], ["O", "2i", 0.3491, 0.1986, 0.2543], ["O", "2i", 0.474, 0.2612, 0.9766], ["O", "2i", 0.4153, 0.7802, 0.5741]], "relaxed_in": "r²SCAN+rVV10", "starting_structure": "a measured one from the Crystallography Open Database"}, "values": {"mean_charges_e": {"Yb": 2.29, "H": 0.38, "C": -0.37, "P": 3.64, "O": -1.44}, "charges_of_unlike_sites_e": {"H1": 0.62, "H2": 0.62, "H3": 0.62, "H4": 0.05, "H5": 0.07, "H6": 0.65, "H7": 0.04, "C1": -0.69, "C2": -0.05, "O1": -1.15, "O2": -1.53, "O3": -1.21, "O4": -1.55, "O5": -1.55, "O6": -1.54, "O7": -1.54, "O8": -1.45}, "mean_basin_volumes_Å3": {"Yb": 12.5, "H": 3.8, "C": 9.1, "P": 3.5, "O": 16.8}}, "ground_state": {"method": "r²SCAN+rVV10", "program": "our DFT code", "energy_above_hull_meV_per_atom": 128, "magnetic_order": "ferromagnetic", "kind_of_order_is_decided_in_this_method": false}, "notes_on_the_results": {"notes": ["The remaining notes are on the crystal's structure and ground state.", "The crystal's relaxation moved far from the starting structure.", "The magnetic order is undecided, since the lowest states are too close to rank with confidence.", "The gap depends on the order: in r²SCAN+rVV10 and on the same k-points, another state, with opposed spins and no net moment, has a gap that is 0.06 eV wider."]}, "run_times": {"this_property": ["Our DFT code, r²SCAN+rVV10 single point with Bader charges (40 atoms, 144 k-points, spin-polarised): 4.0 min on 16 vCPUs (AMD EPYC)."]}}